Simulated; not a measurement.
{"formula": "LiCaPO4", "space_group": "P31c", "property": "orbital make-up of the electronic states", "method": {"name": "r²SCAN, with Löwdin's projections of the states", "program": "our DFT code", "known_error": "In our tests on 61 crystals, our DFT code and VASP agreed within 0.05 eV on a centre and 1 point on a share nine times in ten, but another choice of orbitals often changes a share by 10 to 60% of itself, and typically moves a centre by 0.1 eV, or by 0.3 for an early metal's d and 0.7 for a metal's p."}, "notes": ["Our DFT code projects the states on free atoms' orbitals, made orthogonal by Löwdin's method, and our own script averages over energy, so counts and shares are approximate.", "A shell's centre is the mean energy of the middle 80% of its filled states, over all its element's atoms, and its marks are the means around their 10% and 90% points. Its count includes its share of the bonds, so a formally empty shell has one too.", "What a shell has below the lowest energy that is counted, as in the 2s bands of N, O and F, is left out, so its count can be short.", "Energies are from the valence-band top, and states are counted down to −12 eV. A shell may have gaps between its marks, so its centre is a mean and needn't be a level. Weight in a distant band can pull a mark far out, and the centre too.", "The shares of the highest filled and the lowest empty state are means over any states that are degenerate with them. Those within 0.3 eV can differ, since a flatter band nearby can outweigh that state.", "The empty d shell of Ca is projected on for the shares, and not for the counts.", "The d shell of Ca is wide enough to take in part of the neighbours' states, so its weight in the filled states can be too high.", "The remaining notes are on the crystal's structure and ground state.", "The gap in r²SCAN is typically 20 to 30% too narrow, by our tests."], "caution": "Some of these results are doubtful; see the notes after them.", "structure": {"cell": {"a": 7.493, "c": 9.98}, "sites": [["Li", "6c", 0.0415, 0.234, 0], ["Ca", "6c", 0.0157, 0.533, 0.2226], ["P", "2a", 0, 0, 0.245], ["P", "2b", "1/3", "2/3", 0.5002], ["P", "2b", "1/3", "2/3", 0.9287], ["O", "2a", 0, 0, 0.3998], ["O", "2b", "1/3", "2/3", 0.0829], ["O", "2b", "1/3", "2/3", 0.3452], ["O", "6c", 0.1036, 0.8786, 0.1917], ["O", "6c", 0.1646, 0.4589, 0.5543], ["O", "6c", 0.2144, 0.4464, 0.8718]], "relaxed_in": "r²SCAN", "starting_structure": "a measured one from the Crystallography Open Database"}, "values": {"filled_shells": {"P 3p": {"electrons_per_atom": 1.0, "centre_eV": -4.85, "lower_mark_eV": -5.5, "upper_mark_eV": -3.3}, "O 2p": {"electrons_per_atom": 5.2, "centre_eV": -2.57, "lower_mark_eV": -5.6, "upper_mark_eV": -0.5}}, "shares_within_0.3_eV_of_the_valence_band_top_percent": {"O 2p": 97, "Ca 3d": 2, "the rest": 1}, "shares_within_0.3_eV_of_the_conduction_band_bottom_percent": {"Ca 3d": 22, "O 2p": 3, "the rest": 75}, "shares_of_the_highest_filled_state_percent": {"O 2p": 98, "Ca 3d": 1, "the rest": 1}, "shares_of_the_lowest_empty_state_percent": {"Ca 3d": 17, "O 2p": 1, "the rest": 81}}, "ground_state": {"method": "r²SCAN", "program": "our DFT code", "energy_above_hull_meV_per_atom": 4, "magnetic_order": "none"}, "notes_on_the_results": {"notes": ["The rest of the states lies in shells that aren't named, such as most elements' outer s, or in no orbital, as between the atoms. At the conduction-band bottom it is so large that the named shells are a poor description. Most metals' empty p shells aren't projected on, so their neighbours' counts and shares take in part of that weight."]}, "run_times": {"this_property": ["Our DFT code, r²SCAN single point with density of states, 2 runs (42 atoms, 48 k-points, 486-point k-mesh for the density of states): 77 s to 2.0 min each on 16 vCPUs (AMD EPYC).", "Of these, the runs added for the analysis of the shells (methods run: r²SCAN) used 32 vCPU-minutes.", "Of these, the runs added for the analysis of the band edges (methods run: r²SCAN) used 21 vCPU-minutes.", "A calculation may also rest on runs that weren't added for it."]}}